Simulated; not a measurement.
{"formula": "Pd8Zn2Al", "space_group": "C2/m", "property": "relaxed structure and formation energy", "method": {"name": "r²SCAN", "program": "dft", "known_error": "On alloys and other crystals with few anions or none in our tests, it missed measured formation enthalpies by 0.05 eV per atom and volumes by 1.5% on average. Its competing phases and elements may have used any of our builds. Put on one zero, their energies agreed within 0.13 meV per atom in nine of ten, but about one magnetic run in fifty ended in another state."}, "notes": ["A learned potential took the relaxation's first steps, and DFT finished it. No distortion of lower symmetry was looked for, except any that an order of spins or orbitals brings, so the crystal may be unstable against one.", "The hull is built from a list of measured and predicted phases of these elements, in the same method. Most of those were relaxed by a learned potential and then loosely by DFT, which in a few left the potential's cell as it was.", "In our tests the cohesive energies of 22 transition metals missed by 0.4 eV per atom on average, and a compound carries its elements' errors in proportion.", "The states at the Fermi level are averaged over about 0.1 eV.", "A label such as Pd1 counts that element's sites, in the structure's order.", "The formation energy is relative to fcc Pd (ferromagnetic in r²SCAN, unlike the real metal; the moments lower that metal by about 10 meV per Pd atom), hcp Zn and fcc Al.", "Our list of phases has no other structure of this formula, so none was compared."], "structure": {"cell": {"a": 13.637, "b": 4.034, "c": 6.028, "beta": 106.03}, "sites": [["Pd", "4i", 0.0979, 0, 0.457], ["Pd", "4i", 0.1763, 0, 0.9231], ["Pd", "4i", 0.3525, 0, 0.7973], ["Pd", "4i", 0.459, 0, 0.2636], ["Zn", "4i", 0.279, 0, 0.3505], ["Al", "2a", 0, 0, 0]], "relaxed_in": "r²SCAN", "before_relaxation": {"source": "a calculated one from the Alexandria database", "space_group": "C2/m", "cell": {"a": 13.804, "b": 4.069, "c": 6.084, "beta": 105.96}, "sites": [["Pd", "4i", 0.0973, 0, 0.4555], ["Pd", "4i", 0.1761, 0, 0.9216], ["Pd", "4i", 0.3532, 0, 0.7988], ["Pd", "4i", 0.4589, 0, 0.2637], ["Zn", "4i", 0.279, 0, 0.35], ["Al", "2a", 0, 0, 0]]}}, "values": {"formation_energy_eV_per_atom": -0.474, "energy_above_hull_meV_per_atom": 33, "cohesive_energy_eV_per_atom": 4.05, "band_gap_eV": 0.0, "states_at_fermi_level_per_eV_per_atom": 0.32, "unenhanced_sommerfeld_coefficient_mJ_per_K2_per_mol_of_atoms": 0.75, "density_g_per_cm3": 10.51, "volume_Å3_per_atom": 14.49, "magnetic_order": "none", "dimensions_of_bonding": 3, "is_polar": false, "nearest_neighbours_Å": {"Pd–Al": 2.57, "Pd–Zn": 2.57}, "neighbours": {"Pd1": "3 Zn (2 at 2.68 and 1 at 2.72 Å), 1 Al at 2.71 Å and 8 Pd at 2.72 to 2.87 Å [cuboctahedron]", "Pd2": "3 Zn (1 at 2.57 and 2 at 2.78 Å), 1 Al at 2.57 Å and 8 Pd at 2.71 to 2.82 Å [cuboctahedron]", "Pd3": "3 Zn (1 at 2.60 and 2 at 2.68 Å), 7 Pd at 2.70 to 2.78 Å and 2 Al at 2.87 Å [cuboctahedron]", "Pd4": "1 Zn at 2.65 Å, 9 Pd at 2.70 to 2.87 Å and 2 Al at 2.72 Å [cuboctahedron]", "Zn": "10 Pd at 2.57 to 2.78 Å and 2 Zn at 2.95 Å [cuboctahedron]", "Al": "12 Pd at 2.57 to 2.87 Å [cuboctahedron]"}, "shortest_distances_of_other_pairs_Å": {"Zn–Al": 3.81}, "lowest_mixture_of_other_formulas": [{"formula": "Pd2Zn", "space_group": "Pnma", "share_of_atoms": 0.545, "formation_energy_eV_per_atom": -0.48, "structure_is_from": "the Materials Project"}, {"formula": "Pd5Al", "space_group": "Pnma", "share_of_atoms": 0.318, "formation_energy_eV_per_atom": -0.463, "structure_is_from": "the Materials Project"}, {"formula": "Pd13Al5", "space_group": "C2/m", "share_of_atoms": 0.136, "formation_energy_eV_per_atom": -0.714, "structure_is_by_analogy": true}], "energy_above_that_mixture_meV_per_atom": 33}, "notes_on_the_results": {"notes": ["No lower state came from starting with parallel spins."]}, "run_times": {"relaxation_and_ground_state": ["The learned potential PET-MAD, first guess at the structure, which DFT may not use (11 atoms): 19 s on 4 vCPUs (AMD EPYC).", "r²SCAN single point, 2 runs (11 atoms): 16 s (72 k-points, spin-polarised) and 16 s (225 k-points, light settings) on 4 vCPUs (AMD EPYC).", "r²SCAN single point, 3 runs (11 atoms): from 9 s (225 k-points, spin-polarised, light settings) to 12 s (588 k-points) on 16 vCPUs (AMD EPYC), summing to 30 s.", "r²SCAN relaxation, 2 runs (11 atoms, 5 steps): 13 s (240 k-points) and 24 s (588 k-points) on 16 vCPUs (AMD EPYC).", "r²SCAN single point with band energies (11 atoms, 315 k-points, bands at 404 k-points): 16 s on 16 vCPUs (AMD EPYC).", "Together these used 26 vCPU-minutes."]}}